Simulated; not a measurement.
{"formula": "Bi3Zn2Ta3O14", "space_group": "R-3m", "property": "band gap under pressure", "method": {"name": "r²SCAN, from cells of slightly less and more volume with the shape and atoms relaxed, at 0 K", "program": "dft", "known_error": "In our tests of r²SCAN on nine mostly stiff crystals without moments, the gap's dE/d ln V was on average 1.0 eV from the measured one and its dE/dP 7 meV per GPa, though a soft crystal's error per GPa can be many times that."}, "notes": ["The slopes leave out spin–orbit coupling, which can change them.", "The remaining notes are on the crystal's structure and ground state.", "With spin–orbit coupling a gap in r²SCAN is usually too narrow, so it needn't be nearer the real one than the gap without."], "caution": "Some of these results are doubtful; see the notes after them.", "structure": {"cell": {"a": 7.488, "c": 17.458}, "sites": [["Bi", "9d", 0.5, 0, 0.5], ["Zn", "3a", 0, 0, 0], ["Zn", "3b", 0, 0, 0.5], ["Ta", "9e", 0.5, 0, 0], ["O", "6c", 0, 0, 0.1066], ["O", "18h", 0.1275, 0.8725, 0.6837], ["O", "18h", 0.1476, 0.8524, 0.4451]], "relaxed_in": "r²SCAN", "starting_structure": "a calculated one from the Materials Project"}, "values": {"gap_slope_with_pressure_meV_per_GPa": null, "gap_slope_with_log_volume_eV": null, "least_direct_gap_slope_with_log_volume_eV": null, "hydrostatic_bulk_modulus_GPa": 170}, "ground_state": {"method": "r²SCAN", "program": "dft", "energy_above_hull_meV_per_atom": 64, "band_gap_eV": 2.9, "band_gap_with_spin_orbit_eV": 2.28, "magnetic_order": "none"}, "notes_on_the_results": {"notes": ["With 2% less and more volume (steps of 0.02 in ln V), and the shape and atoms relaxed, the pressure changes by +3.57 and −3.24 GPa, which is a bulk modulus of 170 GPa. Each 1% of volume changes a by 0.29% and c by 0.42%.", "The r²SCAN gap changes by +16 meV when squeezed and by −27 meV when stretched. Those make no single slope. The squeezed side alone gives a dE/d ln V of −0.79 eV and the stretched side −1.33, and neither counts as a result.", "The least direct gap changes by +16 meV when squeezed and by −26 meV when stretched. Those make no single slope. The squeezed side alone gives a dE/d ln V of −0.79 eV and the stretched side −1.29, and neither counts as a result.", "The remaining notes are on the crystal's structure and ground state.", "Without spin–orbit coupling, a wide gap in r²SCAN of an oxide of Bi is typically within about 10% of the measured edge of absorption."]}, "run_times": {"this_property": ["r²SCAN relaxation in a fixed cell, 5 runs (22 atoms, 5×5×5 k-mesh): from 8 s (2 steps) to 14 s (4 steps) on 16 vCPUs, summing to 53 s.", "r²SCAN single point with band energies, 3 runs (22 atoms, 50 k-points): from 13 s (bands at 14 k-points) to 14 s (bands at 15 k-points) on 4 vCPUs (Intel Xeon), summing to 40 s.", "Together these used 17 vCPU-minutes."]}}